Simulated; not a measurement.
{"formula": "MgMnIr2", "space_group": "P4/mmm", "property": "Bader charges", "method": {"name": "r²SCAN, with Bader's analysis of the density", "program": "our DFT code", "known_error": "In our tests on over 100 crystals, our DFT code's and VASP's mean charges of an element differed by 0.01 e in the median, and by about 0.3 e at most, in perchlorates, where our DFT code's match a calculation with all the electrons."}, "notes": ["A Bader charge is not an oxidation state: in a salt it's usually smaller, and in an alloy it also counts how the atoms share the space.", "Our own script averages the atoms' charges, and gives any maximum of the density on a bond between two like atoms of a non-metal or metalloid to those atoms.", "Electrons between the atoms, as in an electride, count as an atom's unless the density has a maximum there.", "The values leave out spin–orbit coupling.", "The remaining notes are on the crystal's structure and ground state.", "r²SCAN can give a metal moments that are too large, or that the real one lacks, and can choose the wrong order."], "caution": "The crystal's structure or ground state is in some doubt; see the notes after the results.", "values": {"mean_charges_e": {"Mg": 1.61, "Mn": 0.97, "Ir": -1.29}, "mean_basin_volumes_Å3": {"Mg": 4.8, "Mn": 9.2, "Ir": 21.4}}, "structure": {"cell": {"a": 3.042, "c": 6.142}, "sites": [["Mg", "1a", 0, 0, 0], ["Mn", "1b", 0, 0, 0.5], ["Ir", "2h", 0.5, 0.5, 0.2619]], "relaxed_in": "r²SCAN", "starting_structure": "a calculated one from the Alexandria database"}, "ground_state": {"method": "r²SCAN", "program": "our DFT code", "energy_above_hull_meV_per_atom": 46, "magnetic_order": "antiferromagnetic"}, "notes_on_the_results": {"notes": ["The remaining notes are on the crystal's structure and ground state.", "In its magnetic order, a distortion shifts atoms by up to 0.01 Å, which is averaged out in the structure that is given."]}, "run_times": {"this_property": ["Our DFT code, r²SCAN single point with Bader charges (16 atoms, 384 k-points, spin-polarised): 69 s on 16 vCPUs (Intel Xeon)."]}}